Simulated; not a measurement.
{"formula": "Cs3Nd2HoTe6", "space_group": "C2/m", "property": "orbital make-up of the electronic states", "method": {"name": "r²SCAN+rVV10, with Löwdin's projections of the states", "program": "our DFT code", "known_error": "In our tests on 61 crystals, our DFT code and VASP agreed within 0.05 eV on a centre and 1 point on a share nine times in ten, but another choice of orbitals often changes a share by 10 to 60% of itself, and typically moves a centre by 0.1 eV, or by 0.3 for an early metal's d and 0.7 for a metal's p."}, "notes": ["Our DFT code projects the states on free atoms' orbitals, made orthogonal by Löwdin's method, and our own script averages over energy, so counts and shares are approximate.", "A shell's centre is the mean energy of the middle 80% of its filled states, over all its element's atoms, and its marks are the means around their 10% and 90% points. Its count includes its share of the bonds, so a formally empty shell has one too.", "Energies are from the valence-band top, and states are counted down to −17 eV. A shell may have gaps between its marks, so its centre is a mean and needn't be a level. Weight in a distant band can pull a mark far out, and the centre too.", "The shares of the highest filled and the lowest empty state are means over any states that are degenerate with them. Those within 0.3 eV can differ, since a flatter band nearby can outweigh that state.", "The rest of the states lies in shells that aren't named, such as most elements' outer s, or in no orbital, as between the atoms. Most metals' empty p shells aren't projected on, so their neighbours' counts and shares take in part of that weight.", "The empty d shell of Cs isn't projected on, so the other atoms' shares take in part of that weight.", "The d shells of Nd and Ho are wide enough to take in part of the neighbours' states, so their weight in the filled states can be too high.", "These states are calculated without spin–orbit coupling, which would split Cs 5p and Te 5p.", "The remaining notes are on the crystal's structure and ground state.", "Nd and Ho are calculated as trivalent, with their 4f electrons held in the core, so those moments and levels are left out. Their PAW files are pslibrary's, regenerated with an added f projector that was set by agreement with VASP.", "The gap in r²SCAN+rVV10 is typically 20 to 30% too narrow, by our tests.", "With spin–orbit coupling a gap in r²SCAN+rVV10 is usually too narrow, so it needn't be nearer the real one than the gap without.", "The ground state's values with spin–orbit coupling are our DFT code's without it, plus the changes that VASP finds in r²SCAN, since our DFT code can't add it with our PAW files that hold 4f electrons in the core."], "caution": "The crystal's structure or ground state is in some doubt; see the notes after the results.", "structure": {"cell": {"a": 7.923, "b": 13.723, "c": 9.256, "beta": 106.59}, "sites": [["Cs", "2a", 0, 0, 0], ["Cs", "4g", 0, 0.33, 0], ["Nd", "4h", 0, 0.1663, 0.5], ["Ho", "2d", 0, 0.5, 0.5], ["Te", "4i", 0.2409, 0, 0.6959], ["Te", "8j", 0.227, 0.3377, 0.6943]], "relaxed_in": "r²SCAN+rVV10", "starting_structure": "a calculated one from the Alexandria database"}, "values": {"filled_shells": {"Cs 5p": {"electrons_per_atom": 6.0, "centre_eV": -8.62, "lower_mark_eV": -9.0, "upper_mark_eV": -8.4}, "Nd 5d": {"electrons_per_atom": 1.8, "centre_eV": null, "lower_mark_eV": null, "upper_mark_eV": -1.1}, "Ho 5d": {"electrons_per_atom": 1.8, "centre_eV": null, "lower_mark_eV": null, "upper_mark_eV": -1.1}, "Te 5s": {"electrons_per_atom": 1.7, "centre_eV": -10.09, "lower_mark_eV": -10.4, "upper_mark_eV": -9.1}, "Te 5p": {"electrons_per_atom": 4.8, "centre_eV": -1.53, "lower_mark_eV": -2.6, "upper_mark_eV": -0.6}}, "shares_within_0.3_eV_of_the_valence_band_top_percent": {"Te 5p": 94, "Nd 5d": 3, "Ho 5d": 1, "the rest": 2}, "shares_within_0.3_eV_of_the_conduction_band_bottom_percent": {"Nd 5d": 55, "Ho 5d": 18, "Te 5p": 7, "the rest": 20}, "shares_of_the_highest_filled_state_percent": {"Te 5p": 98, "the rest": 1}, "shares_of_the_lowest_empty_state_percent": {"Nd 5d": 54, "Ho 5d": 18, "Te 5p": 5, "the rest": 23}}, "ground_state": {"method": "r²SCAN+rVV10", "program": "our DFT code", "energy_above_hull_meV_per_atom": 3, "magnetic_order_without_4f_moments": "none"}, "notes_on_the_results": {"notes": ["Part of Nd 5d lies far down, among the s bands, which pull its lower mark down to −8.0 eV, and can pull its centre too, which comes out at −2.17 eV, so neither is given as a value.", "Part of Ho 5d lies far down, among the s bands, which pull its lower mark down to −8.7 eV, and can pull its centre too, which comes out at −2.29 eV, so neither is given as a value.", "The highest energy at which Cs 5p holds most of the states is −8.22 eV, and the next band begins 5.05 eV above that.", "The remaining notes are on the crystal's structure and ground state.", "The ground state's band edges weren't searched for again with spin–orbit coupling, so its gap with that may be too wide."]}, "run_times": {"this_property": ["Our DFT code, r²SCAN+rVV10 single point with density of states (12 atoms, 48 k-points, 567-point k-mesh for the density of states): 66 s on 16 vCPUs (Intel Xeon)."]}}